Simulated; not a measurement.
{"material": "Mo(110) on RhSi(001) (FeSi structure)", "family": "metal films on silicides and a germanide", "design": {"metal": "Mo(110)", "substrate": "RhSi(001)"}, "interface": "Mo(110) on RhSi(001) (FeSi structure)", "metal_structure": "bcc", "model": "A clean film on a clean face, at 0 K. It is strained to a common cell with at least six of its atoms to a layer, and never to a smaller one or a multiple of that, even where the two lattices match, so it usually meets the face at many different sites. The work of adhesion is the work to part them, or twice the metal's surface energy if that is less. The contact angle follows from it by the Young–Dupré equation.", "method": "r²SCAN+rVV10 with PAW at 450 eV, in the DFT code. The learned potential PET-MAD searched for the face's reconstruction and the film's placing, and DFT relaxed the lowest that it found, with the ceramic's lower half held and the film's outer layers rigid. There is no dipole correction. Each material's crystal and surface energy, and an insulator's band edges, were calculated once beforehand, and aren't among this design's timed runs.", "check_against_measurements": {"summary": "No measurement of wetting was found for these crystals, so the values are unchecked. On insulating oxides and halides, the same method's changes were 0.73 J/m² off, against 0.84 for predicting none.", "properties": {}}, "work_of_adhesion_J_per_m2": 4.2, "work_to_part_J_per_m2": 4.2, "work_to_part_before_sides_relax_J_per_m2": 4.74, "work_to_part_by_PET_MAD_J_per_m2": 3.65, "given_back_as_sides_relax_J_per_m2": {"film": 0.14, "ceramic": 0.39}, "contact_angle_degrees": 76, "metal_surface_energy_J_per_m2": 3.37, "ceramic_surface_energy_mean_of_both_faces_J_per_m2": 1.84, "first_layer_above_highest_ceramic_atom_angstrom": 1.99, "first_layer_to_nearest_ceramic_atom": {"Mo–Rh": {"least_angstrom": 2.65, "mean_angstrom": 2.86, "film_atoms": 6, "film_atoms_near_the_least": 4, "near_means_within_angstrom": 0.35}, "Mo–Si": {"least_angstrom": 2.5, "mean_angstrom": 2.58, "film_atoms": 6, "film_atoms_near_the_least": 6, "near_means_within_angstrom": 0.35}}, "in_the_top_angstrom_of_a_cell_of_the_bare_face": "2 Rh and 2 Si", "area_angstrom2": 43.7, "film_principal_strains": [0.051, -0.0091], "angle_as_laid_between_film_shortest_in_plane_bond_and_face_shortest_repeat_degrees": 33.7, "k_mesh": [5, 3, 1], "crystals": ["RhSi is indexed in P213, with a = 4.672 Å, as DFT relaxed it. It started from the Materials Project's entry mp-1483, which PET-MAD relaxed first."], "structure_relaxed_by_PET_MAD": {"cell_angstrom": [[4.672, 0.0, 0.0], [0.0, 9.345, 0.0], [0.0, 0.0, 27.447]], "elements": ["Rh", "Rh", "Si", "Si", "Si", "Si", "Rh", "Rh", "Rh", "Rh", "Si", "Si", "Si", "Si", "Rh", "Rh", "Rh", "Rh", "Si", "Si", "Si", "Si", "Rh", "Rh", "Rh", "Rh", "Si", "Si", "Si", "Si", "Rh", "Rh", "Mo", "Mo", "Mo", "Mo", "Mo", "Mo", "Mo", "Mo", "Mo", "Mo", "Mo", "Mo", "Mo", "Mo", "Mo", "Mo", "Mo", "Mo", "Mo", "Mo", "Mo", "Mo", "Mo", "Mo"], "positions_angstrom": [[0.8, 0.719, 5.5], [0.8, 5.392, 5.5], [1.581, 2.99, 5.532], [1.581, 7.663, 5.532], [3.127, 0.755, 6.176], [3.127, 5.428, 6.176], [3.933, 3.064, 6.316], [3.933, 7.736, 6.316], [1.633, 3.95, 7.76], [1.633, 8.623, 7.76], [0.742, 1.603, 7.733], [0.742, 6.275, 7.733], [3.935, 3.935, 8.598], [3.935, 8.608, 8.598], [3.05, 1.622, 8.622], [3.05, 6.295, 8.622], [0.7, 0.7, 10.044], [0.744, 5.409, 10.072], [1.572, 3.035, 10.135], [1.632, 7.784, 10.137], [3.046, 0.732, 10.885], [3.063, 5.366, 10.889], [3.939, 3.09, 10.927], [3.983, 7.7, 10.983], [1.591, 3.926, 12.436], [1.792, 8.702, 12.563], [1.708, 1.697, 13.352], [0.74, 6.238, 12.443], [3.964, 3.882, 13.21], [4.182, 8.24, 13.37], [4.077, 1.21, 13.008], [3.016, 6.185, 13.208], [0.59, 3.082, 15.271], [2.83, 4.627, 15.372], [0.538, 6.237, 15.2], [2.817, 7.773, 15.457], [0.626, 9.37, 15.343], [2.985, 1.527, 15.51], [0.601, 1.538, 17.544], [2.906, 3.099, 17.52], [0.531, 4.663, 17.45], [2.868, 6.198, 17.487], [0.532, 7.75, 17.466], [2.92, 9.318, 17.538], [0.561, 3.092, 19.724], [2.897, 4.65, 19.724], [0.561, 6.207, 19.724], [2.897, 7.764, 19.724], [0.561, 9.322, 19.724], [2.897, 1.535, 19.724], [0.561, 1.535, 21.947], [2.897, 3.092, 21.947], [0.561, 4.65, 21.947], [2.897, 6.207, 21.947], [0.561, 7.764, 21.947], [2.897, 9.322, 21.947]]}, "structure_relaxed_by_DFT": {"cell_angstrom": [[4.672, 0.0, 0.0], [0.0, 9.345, 0.0], [0.0, 0.0, 27.447]], "elements": ["Rh", "Rh", "Si", "Si", "Si", "Si", "Rh", "Rh", "Rh", "Rh", "Si", "Si", "Si", "Si", "Rh", "Rh", "Rh", "Rh", "Si", "Si", "Si", "Si", "Rh", "Rh", "Rh", "Rh", "Si", "Si", "Si", "Si", "Rh", "Rh", "Mo", "Mo", "Mo", "Mo", "Mo", "Mo", "Mo", "Mo", "Mo", "Mo", "Mo", "Mo", "Mo", "Mo", "Mo", "Mo", "Mo", "Mo", "Mo", "Mo", "Mo", "Mo", "Mo", "Mo"], "positions_angstrom": [[0.8, 0.719, 5.5], [0.8, 5.392, 5.5], [1.581, 2.99, 5.532], [1.581, 7.663, 5.532], [3.127, 0.755, 6.176], [3.127, 5.428, 6.176], [3.933, 3.064, 6.316], [3.933, 7.736, 6.316], [1.633, 3.95, 7.76], [1.633, 8.623, 7.76], [0.742, 1.603, 7.733], [0.742, 6.275, 7.733], [3.935, 3.935, 8.598], [3.935, 8.608, 8.598], [3.05, 1.622, 8.622], [3.05, 6.295, 8.622], [0.7, 0.705, 10.04], [0.722, 5.408, 10.059], [1.573, 3.04, 10.116], [1.626, 7.789, 10.151], [3.048, 0.722, 10.88], [3.06, 5.362, 10.886], [3.941, 3.072, 10.908], [3.973, 7.694, 10.979], [1.624, 3.925, 12.383], [1.84, 8.702, 12.574], [1.752, 1.709, 13.29], [0.736, 6.196, 12.446], [3.973, 3.864, 13.187], [4.227, 8.231, 13.352], [4.134, 1.186, 12.982], [3.022, 6.177, 13.214], [0.613, 3.076, 15.246], [2.876, 4.635, 15.362], [0.586, 6.21, 15.216], [2.862, 7.783, 15.433], [0.661, 9.37, 15.324], [2.979, 1.515, 15.456], [0.611, 1.534, 17.525], [2.93, 3.087, 17.505], [0.572, 4.659, 17.443], [2.916, 6.196, 17.478], [0.573, 7.748, 17.468], [2.945, 9.315, 17.508], [0.591, 3.088, 19.674], [2.927, 4.645, 19.674], [0.591, 6.203, 19.674], [2.927, 7.76, 19.674], [0.591, 9.318, 19.674], [2.927, 1.53, 19.674], [0.591, 1.53, 21.897], [2.927, 3.088, 21.897], [0.591, 4.645, 21.897], [2.927, 6.203, 21.897], [0.591, 7.76, 21.897], [2.927, 9.318, 21.897]]}, "notes_on_the_results": {"warnings": ["Relaxed from where they part, the two sides would give 4.41 J/m². The work to part is less, since a side lies lower when it's relaxed as it was first made.", "The ceramic itself would cleave for less than the work of adhesion, at 3.67 J/m²."]}, "run_times": ["search of a film's placings with PET-MAD (56 atoms): 58 s on 16 vCPUs (AMD EPYC).", "r²SCAN+rVV10 relaxation of a slab, 5 runs (24 to 56 atoms): 40 to 451 s each on 16 vCPUs (AMD EPYC)."]}